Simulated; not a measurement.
{"formula": "Cs2MnNbSe4", "space_group": "Fddd", "property": "orbital make-up of the electronic states", "method": {"name": "r²SCAN+rVV10, with Löwdin's projections of the states", "program": "our DFT code", "known_error": "In our tests on 61 crystals, our DFT code and VASP agreed within 0.05 eV on a centre and 1 point on a share nine times in ten, but another choice of orbitals often changes a share by 10 to 60% of itself, and typically moves a centre by 0.1 eV, or by 0.3 for an early metal's d and 0.7 for a metal's p."}, "notes": ["Our DFT code projects the states on free atoms' orbitals, made orthogonal by Löwdin's method, and our own script averages over energy, so counts and shares are approximate.", "A shell's centre is the mean energy of the middle 80% of its filled states, over all its element's atoms, and its marks are the means around their 10% and 90% points. Its count includes its share of the bonds, so a formally empty shell has one too.", "Energies are from the valence-band top, and states are counted down to −12 eV, or −17 for Cs 5p, Nb 4d and Se 4p. A shell may have gaps between its marks, so its centre is a mean and needn't be a level. Weight in a distant band can pull a mark far out, and the centre too.", "The shares of the highest filled and the lowest empty state are means over any states that are degenerate with them. Those within 0.3 eV can differ, since a flatter band nearby can outweigh that state.", "The rest of the states lies in shells that aren't named, such as most elements' outer s, or in no orbital, as between the atoms. Most metals' empty p shells aren't projected on, so their neighbours' counts and shares take in part of that weight.", "The empty d shell of Cs isn't projected on, so the other atoms' shares take in part of that weight.", "These states are calculated without spin–orbit coupling, which would split Cs 5p and Se 4p.", "The remaining notes are on the crystal's structure and ground state.", "Without a U, the gap in r²SCAN+rVV10 of a compound with moments on an open d shell can be several times too narrow.", "r²SCAN+rVV10 can choose the wrong magnetic order, or give one to a crystal that really has none."], "caution": "The crystal's structure or ground state is in some doubt; see the notes after the results.", "values": {"filled_shells": {"Cs 5p": {"electrons_per_atom": 6.0, "centre_eV": -9.25, "lower_mark_eV": -9.4, "upper_mark_eV": -9.1}, "Mn 3d": {"electrons_per_atom": 5.4, "centre_eV": -3.18, "lower_mark_eV": -4.4, "upper_mark_eV": -1.3}, "Nb 4d": {"electrons_per_atom": 4.1, "centre_eV": null, "lower_mark_eV": null, "upper_mark_eV": -1.0}, "Se 4p": {"electrons_per_atom": 4.8, "centre_eV": -3.19, "lower_mark_eV": -4.5, "upper_mark_eV": -1.7}}, "shares_within_0.3_eV_of_the_valence_band_top_percent": {"Nb 4d": 49, "Mn 3d": 24, "Se 4p": 22, "the rest": 4}, "shares_within_0.3_eV_of_the_conduction_band_bottom_percent": {"Nb 4d": 39, "Mn 3d": 37, "Se 4p": 11, "the rest": 13}, "shares_of_the_highest_filled_state_percent": {"Nb 4d": 51, "Mn 3d": 24, "Se 4p": 22, "the rest": 3}, "shares_of_the_lowest_empty_state_percent": {"Nb 4d": 35, "Mn 3d": 33, "Se 4p": 9, "the rest": 23}, "other_spins_edge_below_the_valence_band_top_eV": 1.08, "other_spins_edge_above_the_conduction_band_bottom_eV": 0.53, "top_and_bottom_have_opposite_spins": false}, "structure": {"origin_choice": 2, "cell": {"a": 5.864, "b": 14.604, "c": 25.425}, "sites": [["Cs", "16g", 0.125, 0.125, 0.4468], ["Mn", "8a", 0.125, 0.125, 0.125], ["Nb", "8b", 0.125, 0.125, 0.625], ["Se", "32h", 0.116, 0.2771, 0.9302]], "relaxed_in": "r²SCAN+rVV10", "starting_structure": "a calculated one from the Alexandria database"}, "ground_state": {"method": "r²SCAN+rVV10", "program": "our DFT code", "energy_above_hull_meV_per_atom": 72, "magnetic_order": "ferrimagnetic", "kind_of_order_is_decided_in_this_method": false}, "notes_on_the_results": {"notes": ["Part of Nb 4d lies far down, among the s bands, which pull its lower mark down to −7.9 eV, and can pull its centre too, which comes out at −3.40 eV, so neither is given as a value.", "The highest energy at which Cs 5p holds most of the states is −9.09 eV, and the next band begins 3.80 eV above that.", "The remaining notes are on the crystal's structure and ground state.", "The magnetic order is undecided, since the lowest states are too close to rank with confidence.", "The gap depends on the order: in r²SCAN+rVV10 and on the same k-points, another state, with opposed spins and no net moment, has a gap that is 0.08 eV wider."]}, "run_times": {"this_property": ["Our DFT code, r²SCAN+rVV10 single point with density of states (16 atoms, 6×6×6 k-mesh, 11×11×11 k-mesh for the density of states, spin-polarised): 7.2 min on 16 vCPUs (Intel Xeon)."]}}